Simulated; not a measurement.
{"formula": "SrPd4Ag", "space_group": "F-43m", "property": "orbital make-up of the electronic states", "method": {"name": "r²SCAN, with Löwdin's projections of the states", "program": "our DFT code", "known_error": "In our tests on 61 crystals, our DFT code and VASP agreed within 0.05 eV on a centre and 1 point on a share nine times in ten, but another choice of orbitals often changes a share by 10 to 60% of itself, and typically moves a centre by 0.1 eV, or by 0.3 for an early metal's d and 0.7 for a metal's p."}, "notes": ["Our DFT code projects the states on free atoms' orbitals, made orthogonal by Löwdin's method, and our own script averages over energy, so counts and shares are approximate.", "A shell's centre is the mean energy of the middle 80% of its filled states, over all its element's atoms, and its marks are the means around their 10% and 90% points. Its count includes its share of the bonds, so a formally empty shell has one too.", "Energies are from the Fermi level, and states are counted down to −12 eV. A shell may have gaps between its marks, so its centre is a mean and needn't be a level. Weight in a distant band can pull a mark far out, and the centre too.", "Densities of states are of both spins, and are converged to about 5%, except beside narrow peaks and in dips. Those at the Fermi level are averaged over about 0.1 eV, so beside a steep edge they take in its tail.", "The rest of the states lies in shells that aren't named, such as most elements' outer s, or in no orbital, as between the atoms. Most metals' empty p shells aren't projected on, so their neighbours' counts and shares take in part of that weight.", "The empty d shell of Sr is projected on for the shares, and not for the counts.", "The d shell of Sr is wide enough to take in part of the neighbours' states, so its weight at the Fermi level can be too high."], "structure": {"cell": {"a": 7.621}, "sites": [["Sr", "4a", 0, 0, 0], ["Pd", "16e", 0.6244, 0.6244, 0.6244], ["Ag", "4c", 0.25, 0.25, 0.25]], "relaxed_in": "r²SCAN", "starting_structure": "a calculated one from the Alexandria database"}, "values": {"filled_shells": {"Pd 4d": {"electrons_per_atom": 9.4, "centre_eV": -2.47, "lower_mark_eV": -4.3, "upper_mark_eV": -1.0}, "Ag 4d": {"electrons_per_atom": 9.9, "centre_eV": -4.22, "lower_mark_eV": -4.7, "upper_mark_eV": -2.7}}, "states_at_the_fermi_level_per_eV_per_atom": 0.6, "mean_states_per_eV_per_atom_in_ranges_from_the_fermi_level": {"−1.5 to 0 eV": 1.31, "−0.3 to 0 eV": 0.51, "0 to 0.3 eV": 0.7, "0 to 1.5 eV": 0.33}, "shares_at_the_fermi_level_percent": {"Pd 4d": 71, "Sr 4d": 9, "Ag 4d": 1, "the rest": 19}, "states_at_the_fermi_level_per_eV_per_atom_of_its_element": {"Sr 4d": 0.32, "Pd 4d": 0.64, "Ag 4d": 0.024}}, "ground_state": {"method": "r²SCAN", "program": "our DFT code", "energy_above_hull_meV_per_atom": 43, "magnetic_order": "none"}, "notes_on_the_results": {"notes": ["Within 1.5 eV of the Fermi level the density of states, per eV and atom and averaged over about 0.1 eV, is highest (3.17) at −1.30 eV. It stays above half of that from −1.88 to −1.07 eV, which reaches beyond those 1.5 eV. Within 1.5 eV of the Fermi level it is lowest (0.17) at +0.95 eV."]}, "run_times": {"this_property": ["Our DFT code, r²SCAN single point with density of states, 2 runs (6 atoms, 8×8×8 k-mesh, 15×15×15 k-mesh for the density of states): 27 to 35 s each on 4 vCPUs (AMD EPYC).", "Of these, the runs added for the analysis of the shells (methods run: r²SCAN) used 2.3 vCPU-minutes.", "Of these, the runs added for the analysis of the Fermi level (methods run: r²SCAN) used 1.8 vCPU-minutes.", "A calculation may also rest on runs that weren't added for it."]}}